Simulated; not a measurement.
{"material": "amorphous Ni₅₉Nb₂₈Si₁₃", "family": "amorphous metals", "design": {"base": "Ni", "second": "Si", "second_percent": 13, "third": "Nb", "third_percent": 28, "fourth": null, "fourth_percent": 0}, "nominal_atomic_percent": {"Nb": 28.0, "Ni": 59.0, "Si": 13.0}, "method": "One cell of this glass, which learned potentials quenched from the melt and DFT then relaxed. One cell's values scatter about the glass's. So fast a quench leaves more disorder than a real glass has, and the composition may really crystallise or unmix. VASP then calculated the cells in r²SCAN at one k-point, without spin. A cell counts as relaxed if no force is over 0.15 eV/Å. For the moduli, our DFT code relaxed the atoms of this cell further, to a tolerance of 0.01 eV/Å, in r²SCAN at one k-point, at VASP's volume and with spin treated as in VASP. No atom moved by more than 0.02 Å. Our DFT code then relaxed the atoms again under each of six strains, at ±1%. A cell gives no moduli if an atom then moves by over 0.15 Å. One k-point is coarse for a metal, so a finer mesh could move the moduli either way. The moduli are Voigt's averages, an upper bound. Neighbours are counted within the mean of their solid-angle shells, and their means are over the atoms. The mean bond length averages each kind of bond's median. The formation energy is from the elements' crystals and molecules, whose runs had their own cutoff and k-meshes, with no correction.", "check_against_measurements": {"summary": "Against measurements on amorphous metals, this method's mean error, and its root-mean-square error in a change, were: density 3% high and 9% (31 cases); Young's modulus 9% low and 17% (58 cases, and 2 with no value). Over amorphous materials of all sorts, they were 1% high and 2% for 50 bond lengths, and 1% high and 13% for 53 coordination numbers. No formation energy or thermal conductivity was compared. Magnetisations were compared almost only for alloys rich in Fe, Co and Ni. The spins start parallel, so a dilute alloy can keep a moment here and really be no ferromagnet, as Co₄₅Y₅₅ did, with 0.12 T. Moduli for which DFT relaxed the atoms under strain, as here, weren't compared with measurements. In those that were, a learned potential proposed how the atoms shift, which relaxes them less fully, and so gives stiffer values. So this record's method is probably further below measured moduli, on average, than that comparison shows.", "properties": {"density": {"bar": "missed, with an error in a change of 9%, against a bar of 5.5% and 80% for predicting no change", "least_change_taken_as_resolved": "10%"}, "Young's modulus": {"bar": "unchecked", "least_change_taken_as_resolved": "22%"}}}, "atoms_in_the_cell": {"Nb": 28, "Ni": 59, "Si": 13}, "density_g_per_cm3": 8.351, "youngs_modulus_gpa": 135.054, "mean_coordination": 12.1, "mean_bond_length_angstrom": 2.614, "formation_energy_ev_per_atom": -0.272, "bulk_modulus_gpa": 211.772, "shear_modulus_gpa": 48.451, "failures": [], "structure_from_the_learned_potential": {"cubic_cell_side_angstrom": 10.842, "positions_angstrom": {"Nb": [[8.414, 5.658, 8.974], [2.711, 10.69, 9.022], [0.966, 0.13, 5.745], [7.836, 4.155, 6.095], [5.135, 3.322, 6.354], [1.419, 6.949, 6.729], [10.762, 3.157, 1.663], [10.541, 4.653, 5.338], [10.163, 9.64, 3.301], [2.626, 3.33, 8.148], [3.746, 4.765, 3.958], [5.459, 1.209, 8.603], [8.494, 10.004, 0.858], [6.98, 6.692, 1.079], [5.064, 7.72, 7.401], [3.618, 0.598, 2.32], [7.33, 2.842, 1.565], [10.637, 5.909, 0.299], [7.296, 9.974, 6.713], [5.26, 0.719, 5.237], [8.066, 6.246, 3.902], [3.128, 7.762, 2.867], [5.474, 8.739, 4.778], [9.991, 8.783, 6.495], [10.782, 4.325, 8.139], [4.214, 6.111, 9.626], [0.509, 8.856, 0.095], [4.413, 4.799, 1.26]], "Ni": [[2.985, 9.18, 0.548], [5.085, 2.369, 0.743], [1.591, 6.101, 4.181], [3.176, 1.14, 6.752], [9.0, 1.198, 2.736], [9.277, 7.545, 1.965], [5.677, 5.832, 5.469], [3.888, 5.496, 7.231], [6.188, 0.534, 2.323], [1.608, 9.803, 2.425], [2.252, 4.627, 5.932], [0.771, 7.506, 2.313], [7.999, 0.698, 8.964], [1.22, 2.568, 5.97], [6.429, 7.234, 9.648], [8.595, 5.022, 1.479], [6.307, 9.137, 0.393], [2.72, 2.878, 1.826], [8.77, 3.741, 3.5], [5.492, 6.57, 3.089], [9.481, 6.337, 6.686], [4.651, 7.428, 0.825], [0.702, 9.537, 8.172], [9.249, 3.834, 10.361], [2.307, 6.818, 0.434], [8.091, 7.939, 8.126], [7.376, 1.608, 6.736], [9.072, 1.593, 0.26], [4.956, 2.605, 3.213], [2.659, 9.178, 6.69], [6.203, 5.303, 7.915], [9.687, 2.412, 6.586], [1.387, 8.572, 4.657], [4.488, 8.845, 9.571], [2.327, 8.044, 9.045], [6.597, 9.654, 9.023], [3.239, 2.158, 10.212], [6.767, 0.826, 0.018], [1.126, 1.224, 3.149], [7.428, 3.15, 8.599], [8.359, 8.614, 4.717], [10.723, 0.245, 9.848], [9.749, 0.215, 7.457], [6.7, 4.537, 10.584], [4.722, 10.137, 7.299], [7.19, 2.076, 4.305], [10.575, 7.249, 8.771], [0.696, 2.53, 10.218], [7.172, 8.612, 2.669], [9.162, 0.322, 5.179], [3.066, 10.338, 4.473], [3.532, 7.064, 5.299], [0.96, 1.406, 7.997], [1.381, 3.604, 3.769], [2.145, 4.361, 10.699], [10.451, 5.428, 2.89], [4.549, 0.07, 0.013], [1.921, 0.603, 0.549], [8.815, 7.754, 10.45]], "Si": [[9.273, 9.532, 9.097], [6.379, 4.29, 3.754], [10.72, 0.424, 1.326], [5.071, 9.296, 2.177], [7.343, 7.109, 6.252], [7.447, 10.552, 3.93], [1.841, 5.214, 2.037], [1.662, 5.897, 9.144], [9.661, 2.134, 8.896], [10.435, 7.211, 4.416], [10.233, 2.18, 4.368], [5.067, 3.644, 9.321], [2.998, 2.075, 4.563]]}}, "structure_relaxed_by_dft": {"cubic_cell_side_angstrom": 10.853, "positions_angstrom": {"Nb": [[8.389, 5.65, 8.986], [2.686, 10.734, 9.041], [0.935, 0.13, 5.845], [7.869, 4.143, 6.15], [5.172, 3.331, 6.389], [1.46, 6.937, 6.755], [10.789, 3.149, 1.705], [10.58, 4.671, 5.393], [10.219, 9.633, 3.33], [2.631, 3.398, 8.168], [3.797, 4.792, 3.913], [5.421, 1.149, 8.604], [8.517, 10.05, 0.905], [7.003, 6.647, 1.096], [5.179, 7.742, 7.359], [3.624, 0.571, 2.398], [7.347, 2.799, 1.572], [10.559, 5.9, 0.268], [7.297, 9.991, 6.645], [5.272, 0.751, 5.217], [8.121, 6.247, 3.907], [3.158, 7.792, 2.841], [5.464, 8.861, 4.618], [9.996, 8.738, 6.495], [10.803, 4.334, 8.225], [4.128, 6.106, 9.515], [0.459, 8.88, 0.159], [4.353, 4.841, 1.139]], "Ni": [[2.985, 9.178, 0.546], [5.138, 2.413, 0.65], [1.658, 6.121, 4.201], [3.17, 1.18, 6.758], [9.085, 1.205, 2.769], [9.283, 7.592, 1.955], [5.743, 5.827, 5.469], [3.933, 5.542, 7.129], [6.168, 0.501, 2.356], [1.631, 9.824, 2.446], [2.309, 4.6, 5.902], [0.766, 7.498, 2.322], [7.982, 0.657, 8.99], [1.225, 2.59, 6.012], [6.382, 7.148, 9.621], [8.59, 4.986, 1.545], [6.441, 9.027, 0.258], [2.739, 2.893, 1.842], [8.811, 3.733, 3.533], [5.506, 6.583, 3.076], [9.515, 6.303, 6.785], [4.664, 7.408, 0.736], [0.658, 9.566, 8.179], [9.221, 3.836, 10.419], [2.281, 6.823, 0.447], [8.037, 7.973, 8.142], [7.396, 1.596, 6.747], [9.107, 1.584, 0.281], [5.003, 2.616, 3.202], [2.618, 9.161, 6.747], [6.187, 5.255, 7.932], [9.691, 2.44, 6.625], [1.432, 8.571, 4.663], [4.437, 8.837, 9.513], [2.229, 8.09, 9.12], [6.495, 9.676, 8.94], [3.222, 2.198, 10.212], [6.79, 0.776, 0.039], [1.133, 1.215, 3.221], [7.365, 3.083, 8.667], [8.373, 8.612, 4.658], [10.741, 0.246, 9.873], [9.729, 0.227, 7.46], [6.68, 4.543, 10.616], [4.668, 10.138, 7.215], [7.233, 2.075, 4.316], [10.57, 7.29, 8.83], [0.628, 2.523, 10.263], [7.169, 8.647, 2.62], [9.203, 0.336, 5.178], [3.022, 10.405, 4.548], [3.608, 7.155, 5.292], [0.94, 1.425, 8.044], [1.396, 3.622, 3.783], [2.057, 4.362, 10.755], [10.485, 5.397, 2.9], [4.602, 0.031, 0.067], [1.958, 0.619, 0.558], [8.77, 7.789, 10.455]], "Si": [[9.282, 9.537, 9.099], [6.435, 4.271, 3.813], [10.781, 0.434, 1.354], [5.091, 9.297, 1.965], [7.423, 7.123, 6.22], [7.523, 10.582, 3.885], [1.82, 5.243, 2.049], [1.591, 5.933, 9.212], [9.603, 2.146, 8.907], [10.495, 7.191, 4.419], [10.267, 2.213, 4.429], [5.048, 3.624, 9.337], [3.023, 2.144, 4.594]]}}, "run_times": ["tight r²SCAN relaxation in our DFT code, 6 runs (100 atoms): 32 to 68 s each on 16 vCPUs (AMD EPYC, Intel Xeon).", "r²SCAN relaxations in our DFT code at a strain of each sign, 21 runs (100 atoms): 54 to 178 s each on 16 vCPUs (AMD EPYC, Intel Xeon)."]}